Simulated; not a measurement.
{"material": "an amorphous solid of 4.7% H, 51.9% N, 43.4% Si by atoms, at 2.8 g/cm³", "nominal_atomic_percent": {"H": 4.7, "N": 51.9, "Si": 43.4}, "how_its_cells_were_made": "Learned potentials (NEPs) cooled 6 melts of about 102 atoms (starting temperature 4000 K) at 8.8 to 35 K/ps, at the stated density. Of several coolings of each, the amorphous one of lowest energy was annealed by the learned potential PET-MAD. The amorphous ones were 4 from NEP89 and 2 from the NEP fitted to PBEsol. VASP, in r²SCAN+rVV10 without spin, then relaxed each glass's atoms at 0 K. Springs hindered gas molecules from forming while it was hot. The density is an input. So fast a quench leaves far more dangling bonds than a real film has, and the composition may really crystallise or unmix.", "cell": "Number 5 of 6. One cell's values scatter about the glass's.", "atoms_in_the_cell": {"H": 5, "N": 53, "Si": 44}, "structure": {"method": "A learned potential's quench, last relaxed in r²SCAN+rVV10 by our DFT code.", "cubic_cell_side_angstrom": 10.556, "positions_angstrom": {"H": [[5.31, 9.94, 4.85], [8.59, 8.61, 4.73], [10.01, 0.0, 4.51], [1.53, 8.98, 10.27], [9.17, 8.93, 1.63]], "N": [[4.2, 4.73, 0.04], [5.62, 4.79, 3.76], [6.3, 7.38, 5.3], [8.34, 5.95, 4.29], [9.58, 0.02, 10.36], [9.4, 6.33, 1.68], [3.94, 0.44, 2.84], [7.03, 9.33, 0.5], [4.82, 3.71, 6.73], [4.12, 9.95, 10.14], [3.17, 2.14, 10.39], [9.31, 3.13, 7.64], [1.46, 1.66, 3.63], [2.84, 5.69, 7.27], [6.8, 3.81, 9.05], [8.78, 1.89, 5.06], [3.87, 1.23, 7.71], [1.12, 3.83, 9.15], [3.77, 1.77, 5.26], [3.85, 3.29, 2.64], [5.45, 8.75, 2.72], [1.85, 2.99, 6.68], [1.34, 7.85, 6.02], [0.17, 5.31, 5.88], [9.36, 5.05, 9.81], [2.85, 9.16, 8.01], [3.67, 6.25, 2.17], [8.62, 0.49, 7.72], [0.51, 6.54, 8.4], [5.84, 3.0, 1.11], [8.81, 7.23, 6.88], [6.31, 1.84, 3.6], [6.91, 6.01, 0.46], [7.34, 10.27, 3.21], [8.99, 7.77, 9.82], [0.72, 1.42, 8.72], [5.99, 9.41, 8.26], [7.34, 4.91, 6.3], [1.54, 0.15, 6.09], [0.5, 2.27, 0.89], [2.78, 4.74, 4.72], [6.57, 1.35, 6.71], [1.36, 5.71, 0.6], [5.82, 1.12, 9.76], [0.44, 4.2, 2.99], [1.05, 6.57, 3.51], [3.43, 7.16, 9.85], [9.26, 1.68, 2.45], [0.05, 9.23, 8.05], [1.57, 9.41, 3.61], [3.59, 7.73, 4.34], [8.39, 2.44, 10.38], [5.46, 5.8, 8.44]], "Si": [[8.74, 9.17, 0.22], [1.82, 7.91, 4.35], [2.87, 8.82, 9.72], [4.99, 1.97, 6.52], [3.99, 6.64, 8.24], [5.57, 0.05, 3.32], [9.51, 1.5, 0.74], [8.35, 1.87, 6.64], [1.07, 5.05, 4.38], [0.51, 5.33, 9.64], [7.75, 8.31, 5.93], [3.94, 7.96, 2.61], [3.14, 4.22, 6.38], [6.69, 5.69, 4.85], [0.43, 5.75, 2.09], [4.5, 8.73, 7.47], [4.89, 8.38, 5.22], [3.22, 1.79, 3.62], [3.12, 5.99, 0.53], [4.14, 3.21, 0.82], [7.11, 10.28, 7.23], [10.04, 0.17, 8.68], [8.35, 6.89, 2.87], [0.52, 2.93, 7.8], [6.71, 2.44, 10.29], [2.59, 1.42, 6.52], [8.62, 3.65, 9.17], [7.05, 8.88, 2.24], [5.72, 3.21, 2.86], [8.52, 6.28, 0.12], [1.45, 2.37, 10.06], [1.45, 9.26, 7.04], [0.29, 2.5, 2.62], [9.79, 7.71, 8.28], [3.89, 5.01, 3.4], [8.03, 1.31, 3.67], [5.85, 9.92, 9.94], [4.11, 1.02, 9.42], [0.9, 0.17, 4.44], [5.84, 5.25, 10.03], [8.98, 5.73, 5.95], [6.13, 4.55, 7.51], [1.26, 6.35, 6.89], [2.55, 9.88, 2.09]]}}, "density": {"method": "It's an input.", "g_per_cm3": 2.8}, "pressure": {"method": "The static pressure at that density, in r²SCAN+rVV10 by our DFT code.", "known_error": "It was within 1.5 GPa of VASP's in 19 films. It depends on the quench, and isn't a prediction of a deposited film's stress.", "gpa": -5.5}, "thermal_conductivity": {"method": "Calculated by the harmonic theory of Allen and Feldman, in r²SCAN+rVV10 without spin, by our plane-wave PAW DFT code. That relaxed the cell's atoms again at its volume, to 0.003 eV/Å, and found its force constants by perturbation theory, at 500 eV and the k-point (¼, ¼, ¼). They were interpolated to 4×4×4 wavevectors, with the long-ranged forces of the Born charges. A mode's diffusivity sums its couplings to the others by the heat flux, and we gave that sum's delta function a Gaussian's standard deviation of 1.8 meV, which is four spacings of the lower half of the modes. The modes have Bose–Einstein statistics, and the structure is frozen at every temperature. Anharmonicity, the long free paths of sound waves, any electrons' heat and a film's interfaces are left out.", "known_error": "It failed its check, and can read far too low. For 17 films of silicon nitride, silicon and carbon at room temperature, it gave a median 0.7 of the measured value, and 0.4 to 1.0 for eight in ten. It told them apart no better than one constant does. Hydrogenated silicon came out at a third of the measured value, and a bulk diamond-like carbon at under a tenth. Three carbon films read 0.8 to 1.5 at room temperature, and 0.4 to 0.9 at 100 K.", "cautions": ["Some of these results are doubtful; see the notes after them."], "at_300_k_w_per_m_k": 1.31, "along_x_y_and_z_at_300_k_w_per_m_k": [1.35, 1.29, 1.3], "by_temperature_w_per_m_k": {"100 K": 0.473, "150 K": 0.777, "200 K": 1.01, "250 K": 1.18, "300 K": 1.31, "400 K": 1.48, "500 K": 1.58, "600 K": 1.64}, "notes_on_the_results": {"cautions": ["In this cell, halving or doubling the Gaussian changes the value at 100 K by 16%."]}}, "dielectric_response": {"method": "Perturbation theory in r²SCAN+rVV10 by our DFT code, on a shifted 2×2×2 mesh, with the ions' part from the harmonic modes at Γ. One soft mode can dominate that part in a cell.", "known_error": "These weren't checked against measurements, and defect levels in a quenched cell's gap can inflate them. In 16 cells the electronic constant was a median 7% above that of a method in VASP, and the static one 11%.", "electronic_dielectric_constant": 4.51, "static_dielectric_constant": 8.85, "mean_born_charges_e": {"H": -0.58, "N": -2.52, "Si": 3.11}}, "run_times": ["r²SCAN+rVV10 relaxation, perturbation theory with a field and Allen–Feldman sums in our DFT code (102 atoms): 629 s on 16 vCPUs (AMD EPYC)."]}